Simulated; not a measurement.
{"formula": "BiAsO4", "space_group": "I4_1/amd", "property": "electric field gradients and quadrupole couplings", "method": {"name": "r²SCAN", "program": "dft", "known_error": "In our tests on 74 crystals, 83 quadrupole couplings of various elements lay typically 10% from the measured ones, and within 25% four times in five, though small ones can be far off."}, "notes": ["The gradients are for atoms at rest. Vzz is the tensor's principal value of largest size. A coupling is the size of eQVzz/h, for the isotope's tabulated quadrupole moment Q (Stone, IAEA, INDC(NDS)-0833, 2021, and for Bi arXiv:2503.19488). The gradients are calculated with harder PAW data than usual, which can change the gradients at elements other than Bi by about a tenth.", "Spin–orbit coupling is left out, which can move the gradients at and beside Bi. In our tests it moved some heavy elements' by next to nothing, and Bi's in Bi₂Se₃ by over half.", "The remaining notes are on the crystal's structure and ground state.", "With spin–orbit coupling a gap in r²SCAN is usually too narrow, so it needn't be nearer the real one than the gap without."], "structure": {"origin_choice": 2, "cell": {"a": 7.276, "c": 6.454}, "sites": [["Bi", "4a", 0, 0.75, 0.125], ["As", "4b", 0, 0.25, 0.375], ["O", "16h", 0, 0.0721, 0.2056]], "relaxed_in": "r²SCAN", "starting_structure": "a calculated one from the Alexandria database"}, "values": {"sites": {"Bi": {"Vzz_1e21_V_per_m2": -13.7, "asymmetry": 0.0, "Vzz_axis": "along c", "isotope": "209Bi", "quadrupole_coupling_size_MHz": 140, "highest_NQR_line_MHz": 23.3}, "As": {"Vzz_1e21_V_per_m2": -4.03, "asymmetry": 0.0, "isotope": "75As", "quadrupole_coupling_size_MHz": 30.3, "highest_NQR_line_MHz": 15.2}, "O": {"Vzz_1e21_V_per_m2": 13.2, "asymmetry": 0.3, "isotope": "17O", "quadrupole_coupling_size_MHz": 8.18, "highest_NQR_line_MHz": 2.41}}}, "ground_state": {"method": "r²SCAN", "program": "dft", "energy_above_hull_meV_per_atom": 17, "magnetic_order": "none"}, "notes_on_the_results": {"notes": ["By Löwdin's projections, Bi's p orbital along the axis of Vzz holds 0.48 electrons, and the two across it 0.46 each on average. These counts move charge from anions to cations, so they compare only between sites with like neighbours, and to about 0.03 electron. In our tests an imbalance of under 0.2 electron followed the gradient poorly.", "The remaining notes are on the crystal's structure and ground state.", "The crystal lies 17 meV per atom above another structure of this formula, a measured one (COD 9011234) in space group P2_1/c.", "Without spin–orbit coupling, a wide gap in r²SCAN of an oxide of Bi is typically within about 10% of the measured edge of absorption."]}, "run_times": {"this_property": ["r²SCAN single point with electric field gradients (12 atoms, 6×6×6 k-mesh, 800 eV cutoff): 17 s on 4 vCPUs (AMD EPYC).", "r²SCAN single point (12 atoms, 6×6×6 k-mesh): 10 s on 4 vCPUs (AMD EPYC).", "Together these used 1.8 vCPU-minutes."]}}